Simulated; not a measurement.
{"formula": "Na2YRhO4", "space_group": "P2/m", "property": "refractive index and optical absorption", "method": {"name": "r²SCAN by independent particles, moved to HSE06's gap, without excitons, local fields, phonons or spin–orbit coupling", "program": "dft", "known_error": "In our tests on 54 crystals with direct gaps over 1.2 eV, it missed the refractive index measured below the gap by 3% on average, while Abbe numbers were about a quarter too high, and absorption near the edge was often only half the measured."}, "notes": ["If this gap lies between the filled and the empty d levels of Rh, excitations within that shell can absorb light far below it.", "The onsets share the error of HSE06's gap. In our tests on 13 compounds of Ru, Rh or Os without moments, to which it gave under 2.3 eV, HSE06's gap was always wider than the measured one, by 0.35 eV on average.", "Coordinates of k are in the reciprocal axes of the conventional cell.", "The remaining notes are on the crystal's structure and ground state.", "In our tests on compounds of Rh, Ir, Pd, Pt or Au with oxygen or a halogen, the gap in r²SCAN was typically 30 to 50% narrower than HSE06's, which may itself be too wide."], "structure": {"cell": {"a": 5.367, "b": 3.27, "c": 5.81, "beta": 109.19}, "sites": [["Na", "1a", 0, 0, 0], ["Na", "1e", 0.5, 0.5, 0], ["Y", "1f", 0, 0.5, 0.5], ["Rh", "1g", 0.5, 0, 0.5], ["O", "2m", 0.252, 0, 0.7219], ["O", "2n", 0.2892, 0.5, 0.2922]], "relaxed_in": "r²SCAN", "starting_structure": "a calculated one from the Alexandria database"}, "values": {"refractive_index_at_long_wavelengths": 2.07, "electronic_permittivity": 4.27, "refractive_index_at_589_nm": 2.14, "refractive_index_at_589_nm_by_polarisation": {"nearly perpendicular to the ab plane": 2.0, "at 5° from a": 2.14, "along b": 2.26}, "birefringence_at_long_wavelengths": 0.225, "birefringence_at_589_nm": 0.266, "abbe_number": 19, "onset_of_direct_absorption_at_1_per_μm_eV": 3.26, "onset_above_band_gap_eV": 0.36, "onset_of_direct_absorption_at_10_per_μm_eV": 3.97, "direct_absorption_at_589_nm_per_μm": 0, "efficiency_of_an_ideal_solar_cell_0.5_μm_thick_by_direct_absorption_percent": 2.1}, "ground_state": {"method": "r²SCAN", "program": "dft", "energy_above_hull_meV_per_atom": 53, "magnetic_order": "none"}, "notes_on_the_results": {"notes": ["Every transition is moved up by 1.43 eV, which makes the least direct gap 2.90 eV, as in HSE06. That is also its band gap.", "The transition across r²SCAN's least direct gap, at the zone-boundary point k = (0.5, 0, −0.5), is forbidden or nearly so: its Kane energy 2|p|²/m is under 0.01 eV. The first transition at that point whose mean Kane energy is 1 eV or more lies 2.35 eV higher.", "Direct absorption that is under 1 per μm, but can still matter in a thick piece, begins at the least direct gap of 2.90 eV.", "Some polarisation reaches 1 per μm at 3.22 eV, and at 3.43 eV all of them do, a spread of 0.21 eV. The first polarisation lies at 29° from a and the last perpendicular to the ab plane, 62° apart.", "Up to 10 eV, the mean ε₂, smoothed by 0.1 eV, has peaks of 2.5 at 4.5 eV, 5.9 at 5.9 eV and 7.5 at 6.8 eV.", "Sunlight (AM1.5G) offers 2.5 mA/cm² above the band gap of 2.90 eV, of which a film 500 nm thick on a mirror, with no reflection at its front, absorbs 0.9. With only the radiative loss of a perfect absorber with that gap, a film's efficiency would be 2.1%."]}, "run_times": {"this_property": ["HSE06 single point with band energies (8 atoms, 150 k-points, bands at 8 k-points): 17 s on 16 vCPUs (Intel Xeon).", "r²SCAN single point with independent-particle optics (8 atoms, 168 k-points, 84-point k-mesh for the optics, 68 bands, k·p interpolation between the k-points): 44 s on 4 vCPUs (Intel Xeon).", "r²SCAN single point with independent-particle optics (8 atoms, 168 k-points, 1 k-point for the optics, 21 empty bands): 15 s on 4 vCPUs (Intel Xeon).", "Together these used 8.5 vCPU-minutes."]}}